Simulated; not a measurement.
{"formula": "Sr3CaTe4", "space_group": "Cmmm", "property": "phonon spectrum", "method": {"name": "harmonic phonons by finite displacements in r²SCAN+rVV10", "program": "The DFT code for the forces and phonopy 4.13 for the interpolation, with our own scripts for the force constants and sums", "known_error": "In our tests of r²SCAN on insulators without moments, the highest optical frequency at Γ, without any longitudinal shift, was typically 1.3% from the measured one (91 crystals) and the entropy at 298 K 1.2% (62), with nine in ten within about 6 and 4%, but one soft polar mode was 30% too low."}, "notes": ["The force constants are from frozen waves at 6 distinct wavevectors, on a superlattice that is at least 9 Å across.", "The LO–TO splitting is from Born charges and ε∞ found by perturbation theory with r²SCAN.", "The optical frequencies at Γ are without the shift of the longitudinal modes.", "On a superlattice under 10 Å across the displacements may be off by 5% or more, since it has few of the long waves on which they rest.", "The sums over the modes are given whether or not the crystal survives to each temperature, and leave out anharmonicity and thermal expansion.", "An instability between the calculated wavevectors could be missed, as could a weak one to a uniform strain.", "The Debye temperature is that of a Debye spectrum with the same mean frequency, and can lie far from the usual one, which rests on the sound waves.", "The dispersion's lines are in the reciprocal axes of the conventional cell, and run from Γ up to the wave that doubles the primitive cell. A point with * is interpolated, which is least sure for the lowest branches, and can make a real mode imaginary. At ζ = 0 the longitudinal modes have their shift for that direction. On a superlattice under 10 Å across, a low mode with * can be off by half or more, as one was in our test of HfVGe.", "Wavevectors q are in the reciprocal axes of the conventional cell. After ≡ comes the shortest equivalent one.", "The values leave out spin–orbit coupling.", "The remaining notes are on the crystal's structure and ground state.", "The gap in r²SCAN+rVV10 is typically 20 to 30% too narrow, by our tests.", "With spin–orbit coupling a gap in r²SCAN+rVV10 is usually too narrow, so it needn't be nearer the real one than the gap without."], "structure": {"cell": {"a": 9.32, "b": 13.178, "c": 4.659}, "sites": [["Sr", "2a", 0, 0, 0], ["Sr", "4f", 0.25, 0.25, 0.5], ["Ca", "2b", 0.5, 0, 0], ["Te", "4h", 0.2584, 0, 0.5], ["Te", "4i", 0, 0.2543, 0]], "relaxed_in": "r²SCAN+rVV10", "starting_structure": "a calculated one from the Alexandria database"}, "values": {"has_imaginary_modes": false, "highest_frequency_cm-1": 195, "optical_frequencies_at_gamma_cm-1": [51, 52, 76, 81, 82, 95, 96, 103, 103, 104, 104, 107, 115, 126, 131, 133, 133, 139, 140, 171, 181], "highest_longitudinal_frequency_at_gamma_cm-1": 195, "frequencies_at_zone_boundary_cm-1": {"q = (1, 0, 0) ≡ (0, 1, 0)": [38, 38, 41, 41, 56, 60, 82, 91, 93, 100, 100, 103, 104, 107, 122, 124, 133, 133, 134, 137, 140, 141, 162, 170], "q = (1, 0, 1/2)": [50, 51, 52, 53, 76, 77, 80, 82, 95, 96, 104, 104, 104, 106, 106, 115, 129, 132, 136, 138, 140, 143, 171, 180], "q = (1/2, 1/2, 0)": [51, 52, 55, 55, 65, 69, 72, 74, 78, 83, 85, 88, 110, 114, 125, 125, 125, 129, 134, 138, 139, 161, 165, 192], "q = (0, 0, 1/2)": [56, 60, 65, 65, 69, 71, 82, 90, 94, 100, 103, 103, 107, 108, 116, 118, 127, 137, 139, 140, 141, 142, 150, 169], "q = (1/2, 1/2, 1/2)": [62, 66, 68, 70, 76, 79, 81, 84, 84, 86, 88, 91, 112, 118, 119, 127, 129, 131, 131, 139, 140, 140, 159, 166]}, "dispersion_cm-1": {"(ζ, 0, 0)": {"ζ = 0": [0, 0, 0, 52, 52, 76, 81, 82, 95, 96, 103, 103, 104, 104, 107, 115, 131, 131, 133, 139, 140, 163, 171, 195], "ζ = 1/4*": [16, 26, 34, 56, 62, 74, 75, 79, 81, 89, 99, 105, 107, 108, 112, 114, 131, 133, 134, 139, 140, 162, 171, 193], "ζ = 1/2*": [32, 49, 60, 63, 63, 70, 70, 71, 74, 85, 93, 103, 110, 110, 114, 125, 125, 135, 137, 139, 139, 158, 170, 188], "ζ = 3/4*": [46, 46, 46, 51, 52, 67, 71, 83, 87, 91, 101, 103, 107, 114, 115, 119, 131, 135, 136, 138, 140, 148, 165, 177], "ζ = 1": [38, 38, 41, 41, 56, 60, 82, 91, 93, 100, 100, 103, 104, 107, 122, 124, 133, 133, 134, 137, 140, 141, 162, 170]}, "(0, ζ, 0)": {"ζ = 0": [0, 0, 0, 51, 52, 76, 81, 82, 95, 96, 103, 103, 103, 106, 107, 115, 126, 133, 133, 139, 140, 161, 181, 189], "ζ = 1/4*": [12, 12, 27, 51, 51, 77, 82, 83, 87, 95, 103, 103, 103, 107, 111, 115, 128, 133, 133, 137, 140, 159, 180, 187], "ζ = 1/2*": [22, 22, 49, 49, 53, 71, 74, 82, 94, 95, 101, 103, 103, 109, 115, 118, 131, 133, 133, 133, 140, 154, 176, 179], "ζ = 3/4*": [32, 32, 45, 45, 61, 63, 76, 82, 94, 100, 103, 104, 105, 108, 118, 121, 132, 133, 133, 136, 140, 146, 169, 172], "ζ = 1": [38, 38, 41, 41, 56, 60, 82, 91, 93, 100, 100, 103, 104, 107, 122, 124, 133, 133, 134, 137, 140, 141, 162, 170]}, "(0, 0, ζ)": {"ζ = 0": [0, 0, 0, 51, 52, 76, 81, 82, 95, 96, 103, 103, 104, 105, 107, 115, 126, 131, 133, 137, 139, 171, 181, 185], "ζ = 1/8*": [18, 25, 34, 56, 62, 74, 79, 80, 88, 88, 101, 105, 105, 109, 112, 120, 125, 131, 132, 138, 139, 168, 176, 183], "ζ = 1/4*": [34, 49, 65, 68, 71, 75, 78, 78, 78, 84, 96, 105, 109, 114, 119, 120, 125, 129, 134, 138, 141, 160, 163, 178], "ζ = 3/8*": [47, 65, 68, 69, 70, 72, 74, 84, 89, 92, 102, 104, 109, 114, 115, 117, 124, 136, 137, 138, 142, 148, 153, 172], "ζ = 1/2": [56, 60, 65, 65, 69, 71, 82, 90, 94, 100, 103, 103, 107, 108, 116, 118, 127, 137, 139, 140, 141, 142, 150, 169]}}, "density_of_states": {"bin_width_cm-1": 10, "percent_of_modes": [0, 0, 1, 1, 3, 7, 9, 10, 8, 8, 7, 10, 8, 14, 4, 3, 5, 2, 1, 0]}, "mean_frequency_cm-1": 104, "mean_frequency_by_element_cm-1": {"Sr": 109, "Ca": 146, "Te": 90}, "debye_temperature_of_the_mean_frequency_K": 200, "widest_gap_cm-1": 0, "zero_point_energy_meV_per_atom": 19.4, "vibrational_free_energy_meV_per_atom": {"50 K": 18, "100 K": 11, "200 K": -17, "298 K": -57, "600 K": -225, "1000 K": -508}, "vibrational_entropy_J_per_K_mol_atoms": {"50 K": 7.2, "100 K": 19.0, "200 K": 34.5, "298 K": 44.1, "600 K": 61.3, "1000 K": 74.0}, "isochoric_heat_capacity_J_per_K_mol_atoms": {"50 K": 12.8, "100 K": 20.5, "200 K": 23.7, "298 K": 24.4, "600 K": 24.8, "1000 K": 24.9}, "isochoric_specific_heat_at_298_K_J_per_g_K": 0.24, "mean_on_site_force_constant_N_per_m": {"Sr": 67, "Ca": 53, "Te": 68}, "rms_displacement_along_one_axis_at_298_K_Å": {"Sr": 0.107, "Ca": 0.115, "Te": 0.104}, "rms_displacement_along_one_axis_at_0_K_Å": {"Sr": 0.045, "Ca": 0.056, "Te": 0.041}, "rms_displacement_by_axis_at_298_K_Å": {"Sr": {"a": 0.107, "b": 0.108, "c": 0.106}, "Ca": {"a": 0.114, "b": 0.115, "c": 0.115}, "Te": {"a": 0.104, "b": 0.104, "c": 0.104}}}, "ground_state": {"method": "r²SCAN+rVV10", "program": "dft", "energy_above_hull_meV_per_atom": 8, "magnetic_order": "none"}, "notes_on_the_results": {"notes": ["The zone's boundary is listed only where a wave doubles the cell. The softest mode there has 59% of its kinetic energy on Te and 41% on Sr, and moves the atoms mostly along a.", "The spectrum has no gap wider than 6 cm⁻¹."]}, "run_times": {"this_property": ["r²SCAN+rVV10 single point (8 atoms, 96 k-points): 19 s on 4 vCPUs (AMD EPYC).", "r²SCAN+rVV10 single point, 40 runs: from 10 s (8 atoms, 96 k-points) to 25 s (16 atoms, 48 k-points) on 16 vCPUs, summing to 11 min.", "r²SCAN DFPT permittivity and Born charges with their ground state (8 atoms, 54 k-points, further k-points of its own for the field's response): 32 s on 16 vCPUs (AMD EPYC).", "phonopy, phonon spectrum and thermal properties from given force constants (8 atoms): 2 s on 4 vCPUs (AMD EPYC).", "phonopy, phonon density of states from given force constants (8 atoms): 2 s on 4 vCPUs (AMD EPYC).", "phonopy, phonon dispersion from given force constants (8 atoms): 2 s on 4 vCPUs (AMD EPYC).", "Together these used 3.2 vCPU-hours."]}}